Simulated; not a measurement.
{"formula": "Ba3Ga3Si", "space_group": "Imm2", "property": "surface energy and work function", "of": {"face": "(0 0 1)", "terminations": ["Ba, with Ga at 1.04 Å beneath it as cut", "Ba, with Ga at 1.11 Å beneath it as cut"]}, "method": {"name": "r²SCAN on a slab", "program": "dft", "known_error": "In our r²SCAN tests on four faces of Fe and Ni, work functions were 0.25 to 1.0 eV too low, and Fe's mean surface energy matched measurement; other magnets' are untested."}, "notes": ["The slab was started in the crystal's magnetic order, and no other was tried at the face.", "The surface stress is rough: in our test on one face of a metal, it went from 0.8 to 1.9 N/m with the mesh and the thickness.", "The slab's two sides differ, so its energy and stress are their means, and any pair of numbers is in the order of the terminations.", "The slab is bare and stoichiometric. A learned potential (PET-OMat) chose its cut and starting positions, from which r²SCAN relaxed it, with its middle held. A reconstruction may have been missed, and no other thickness was tried."], "caution": "Some of these results are doubtful; see the notes after them.", "values": {"mean_surface_energy_J_per_m2": 0.27, "work_function_eV": [1.96, 2.08], "mean_tensile_surface_stress_averaged_over_directions_N_per_m": 0.7, "outer_atoms_move_out_from_slab_middle_A": [{"Ba": 0.02}, {"Ba": 0.05}]}, "structure": {"cell": {"a": 4.354, "b": 5.026, "c": 20.439}, "sites": [["Ba", "2a", 0, 0, 0], ["Ba", "2a", 0, 0, 0.3603], ["Ba", "2b", 0, 0.5, 0.6768], ["Ga", "2a", 0, 0, 0.5511], ["Ga", "2a", 0, 0, 0.8061], ["Ga", "2b", 0, 0.5, 0.2403], ["Si", "2b", 0, 0.5, 0.1185]], "relaxed_in": "r²SCAN", "starting_structure": "a calculated one from the Alexandria database", "slab": {"atoms": 14, "thickness_A": 20.4, "surface_cell": {"a": 4.35, "b": 5.03, "gamma": 90.0}}}, "ground_state": {"method": "r²SCAN", "program": "dft", "energy_above_hull_meV_per_atom": 28, "magnetic_order": "ferromagnetic", "kind_of_order_is_decided_in_this_method": false}, "notes_on_the_results": {"notes": ["The atoms of so soft a crystal can stay where the learned potential left them, with forces under the limit, so the outer atoms' moves are unsure.", "The cut breaks 18.3 Ba–Ba (4.38 Å) and 9.1 Ba–Ga (3.90 to 3.96 Å) bonds per nm², for the two new faces together.", "The remaining notes are on the crystal's structure and ground state.", "The magnetic order is undecided, since no order with opposed spins was tried. DFT often gives a metal weak moments that the real one lacks, so this one's may not be real."]}, "run_times": {"this_property": ["The learned potential PET-OMat, first guess at the structure, which DFT may not use (7 atoms): 9 s on 4 vCPUs (AMD EPYC).", "The learned potential PET-OMat, screening and relaxations of candidate slabs, 3 runs (at most 96 atoms): from 53 s (1 face) to 2.9 min (13 faces) on 16 vCPUs (AMD EPYC), summing to 4.7 min.", "r²SCAN relaxation in a fixed cell, 5 runs (spin-polarised, cell with vacuum): from 70 s (14 atoms, 72 k-points, 4 steps) to 16 min (42 atoms, 16 k-points, 5 steps) on 16 vCPUs (Intel Xeon), summing to 43 min.", "r²SCAN single point, 9 runs (spin-polarised): from 2.0 min (14 atoms, 143 k-points, cell with vacuum) to 28 min (42 atoms, 36 k-points, cell with vacuum) on 16 vCPUs (Intel Xeon), summing to 65 min.", "Together these used 30 vCPU-hours.", "These runs were for 5 cuts of its faces together."]}}